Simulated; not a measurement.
{"formula": "MoO3", "space_group": "P2_1/m", "property": "Bader charges", "method": {"name": "r²SCAN+rVV10, with Bader's analysis of the density", "program": "our DFT code", "known_error": "In our tests on over 100 crystals, our DFT code's and VASP's mean charges of an element differed by 0.01 e in the median, and by about 0.3 e at most, in perchlorates, where our DFT code's match a calculation with all the electrons."}, "notes": ["Sites are numbered by element in the order of the structure's list, and are given only where an element's atoms differ by 0.05 e or more.", "A Bader charge is not an oxidation state: in a salt it's usually smaller, and in an alloy it also counts how the atoms share the space.", "Our own script averages the atoms' charges, and gives any maximum of the density on a bond between two like atoms of a non-metal or metalloid to those atoms.", "The remaining notes are on the crystal's structure and ground state.", "The gap in r²SCAN+rVV10 is typically 20 to 30% too narrow, by our tests."], "caution": "The crystal's structure or ground state is in some doubt; see the notes after the results.", "values": {"mean_charges_e": {"Mo": 2.81, "O": -0.94}, "charges_of_unlike_sites_e": {"O1": -0.74, "O2": -0.95, "O3": -1.13}, "mean_basin_volumes_Å3": {"Mo": 9.2, "O": 13.4}}, "structure": {"cell": {"a": 3.906, "b": 3.677, "c": 7.077, "beta": 103.55}, "sites": [["Mo", "2e", 0.1672, 0.25, 0.2102], ["O", "2e", 0.2275, 0.25, 0.4517], ["O", "2e", 0.5961, 0.25, 0.1778], ["O", "2e", 0.9438, 0.25, 0.8674]], "relaxed_in": "r²SCAN+rVV10", "starting_structure": "a calculated one from the Materials Project"}, "ground_state": {"method": "r²SCAN+rVV10", "program": "our DFT code", "energy_above_hull_meV_per_atom": 24, "magnetic_order": "none"}, "notes_on_the_results": {"notes": ["The remaining notes are on the crystal's structure and ground state.", "The crystal lies 24 meV per atom above another structure of this formula, in space group P2_1/c."]}, "run_times": {"this_property": ["Our DFT code, r²SCAN+rVV10 single point with Bader charges (8 atoms, 384 k-points): 15 s on 4 vCPUs (AMD EPYC)."]}}